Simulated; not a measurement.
{"formula": "Y3Rh2AgIn3", "space_group": "P-62m", "property": "surface energy and work function", "of": {"face": "(1 1 -2 1)", "terminations": ["half a plane of Ag, with In at 0.10 Å beneath it as cut", "half a plane of Ag, with 2 Rh at 1.36 Å beneath it as cut"]}, "method": {"name": "r²SCAN on a slab", "program": "dft", "known_error": "In our r²SCAN tests, work functions were 0.2 eV too low on average and up to 0.7 (37 faces of 16 crystals), and five elements' mean surface energies within 21% of measurement; compounds' are untested."}, "notes": ["The surface stress is rough: in our test on one face of a metal, it went from 0.8 to 1.9 N/m with the mesh and the thickness.", "The cut leaves half of one plane on each side, and a face that ends in a whole plane can have very different values.", "The slab's two sides differ, so its energy and stress are their means, and any pair of numbers is in the order of the terminations.", "The slab is bare and stoichiometric. A learned potential (PET-OMat) chose its cut and starting positions, from which r²SCAN relaxed it, with its middle held. A reconstruction may have been missed, and no other thickness was tried."], "values": {"mean_surface_energy_J_per_m2": 1.11, "work_function_eV": [3.93, 3.71], "mean_tensile_surface_stress_averaged_over_directions_N_per_m": 1.0, "outer_atoms_move_out_from_slab_middle_A": [{"Ag": 0.08}, {"Ag": 0.0}]}, "structure": {"cell": {"a": 7.674, "c": 3.837}, "sites": [["Y", "3f", 0.4119, 0, 0], ["Rh", "2d", "1/3", "2/3", 0.5], ["Ag", "1a", 0, 0, 0], ["In", "3g", 0.7323, 0, 0.5]], "relaxed_in": "r²SCAN", "starting_structure": "a calculated one from the Open Quantum Materials Database", "slab": {"atoms": 72, "thickness_A": 10.9, "surface_cell": {"a": 8.58, "b": 17.16, "gamma": 78.5}}}, "ground_state": {"method": "r²SCAN", "program": "dft", "energy_above_hull_meV_per_atom": 13, "magnetic_order": "none"}, "notes_on_the_results": {"notes": ["The cut breaks 12.5 Y–In (3.12 to 3.38 Å), 8.3 Y–Rh (3.01 Å), 5.5 Ag–In (2.81 Å), 2.8 Rh–In (2.84 Å) and 2.1 Y–Ag (3.16 Å) bonds per nm², for the two new faces together.", "Another cut of this face gives 1.06 J/m², as the mean of its two sides."]}, "run_times": {"this_property": ["The learned potential PET-OMat, first guess at the structure, which DFT may not use (9 atoms): 9 s on 4 vCPUs (AMD EPYC).", "The learned potential PET-OMat, screening and relaxations of candidate slabs, 3 runs (at most 112 atoms): from 39 s (1 face) to 3.4 min (9 faces) on 16 vCPUs (AMD EPYC), summing to 4.9 min.", "r²SCAN relaxation in a fixed cell, 6 runs (cell with vacuum): from 29 s (18 atoms, 50 k-points, 6 steps) to 8.1 min (72 atoms, 15 k-points, 5 steps) on 16 vCPUs, summing to 15 min.", "r²SCAN single point, 8 runs: from 31 s (18 atoms, 600 k-points) to 3.9 min (72 atoms, 28 k-points, cell with vacuum) on 16 vCPUs, summing to 14 min.", "r²SCAN single point, 3 runs (9 atoms): from 4.2 min (1,200 k-points) to 4.4 min (1,176 k-points) on 4 vCPUs (Intel Xeon), summing to 13 min.", "Together these used 9.9 vCPU-hours.", "These runs were for 6 cuts of its faces together."]}}